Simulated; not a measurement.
{"formula": "CrSn3Se6", "space_group": "R3", "property": "band gap", "method": {"name": "HSE06, without phonons or spin–orbit coupling", "program": "dft", "known_error": "In our tests HSE06 left no gap in two magnets that are measured to have one of about 1 eV or more."}, "notes": ["The calculation keeps the crystal's symmetry, so it could miss a gap that needs orbitals or charges to order, or atoms to pair.", "The remaining notes are on the crystal's structure and ground state.", "Without a U, r²SCAN+rVV10 can turn an insulating sulfide or selenide with moments into a metal, as r²SCAN did GaV₄S₈ in our tests, though most such metals had no gap in HSE06 either.", "r²SCAN+rVV10 can give a metal moments that are too large, or that the real one lacks, and can choose the wrong order."], "structure": {"cell": {"a": 6.834, "c": 18.906}, "sites": [["Cr", "3a", 0, 0, 0], ["Sn", "3a", 0, 0, 0.2023], ["Sn", "3a", 0, 0, 0.4791], ["Sn", "3a", 0, 0, 0.6781], ["Se", "9b", 0.0493, 0.3426, 0.5908], ["Se", "9b", 0.0557, 0.6889, 0.7507]], "relaxed_in": "r²SCAN+rVV10", "starting_structure": "a calculated one from the Alexandria database"}, "values": {"band_gap_eV": 0.0}, "ground_state": {"method": "r²SCAN+rVV10", "program": "dft", "energy_above_hull_meV_per_atom": 105, "band_gap_eV": 0.0, "band_gap_with_spin_orbit_eV": 0.0, "magnetic_order": "ferromagnetic"}, "notes_on_the_results": {"notes": ["The bands touch, cross or nearly do, so any gap is under 0.05 eV.", "The band edges aren't followed once the gap has closed, so how far the bands overlap or have crossed is unknown.", "It isn't counted as a half-metal in HSE06: the majority spin has a gap of 0.07 eV, but the Fermi level lies at or beyond its lower edge."]}, "run_times": {"this_property": ["HSE06 single point with band energies, 2 runs (10 atoms, 4×4×4 k-mesh, bands at 7 k-points, spin-polarised): 2.0 to 2.1 min each on 16 vCPUs (AMD EPYC).", "PBEsol+U single point, 6 runs (10 atoms, 16 k-points, spin-polarised): 8 to 19 s each on 4 vCPUs (AMD EPYC), summing to 84 s.", "PBEsol+U search for the lowest filling of the orbitals (10 atoms, 16 k-points, spin-polarised, light settings): 1.9 min on 4 vCPUs (AMD EPYC).", "Together these used 79 vCPU-minutes."]}}